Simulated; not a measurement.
{"formula": "SO2F2", "space_group": "P4_12_12", "property": "electric field gradients and quadrupole couplings", "method": {"name": "r²SCAN+rVV10", "program": "dft", "known_error": "In our tests on 74 crystals, 83 quadrupole couplings of various elements lay typically 10% from the measured ones, and within 25% four times in five, though small ones can be far off."}, "notes": ["The gradients are for atoms at rest. Vzz is the tensor's principal value of largest size. A coupling is the size of eQVzz/h, for the isotope's tabulated quadrupole moment Q (Stone, IAEA, INDC(NDS)-0833, 2021).", "The remaining notes are on the crystal's structure and ground state.", "In a crystal of molecules, the gap in r²SCAN+rVV10 was typically 35 to 45% narrower than by G₀W₀ in our tests."], "structure": {"cell": {"a": 5.055, "c": 11.078}, "sites": [["S", "4a", 0.0782, 0.0782, 0], ["O", "8b", 0.0057, 0.3346, 0.9626], ["F", "8b", 0.0133, 0.1179, 0.4021]], "relaxed_in": "r²SCAN+rVV10", "starting_structure": "a calculated one from the Materials Project"}, "values": {"sites": {"S": {"Vzz_1e21_V_per_m2": -11.5, "asymmetry": 0.29, "isotope": "33S", "quadrupole_coupling_size_MHz": 19.3, "highest_NQR_line_MHz": 9.78}, "O": {"Vzz_1e21_V_per_m2": 12.0, "asymmetry": 0.18, "Vzz_axis": "towards a neighbouring S", "isotope": "17O", "quadrupole_coupling_size_MHz": 7.42, "highest_NQR_line_MHz": 2.21}, "F": {"Vzz_1e21_V_per_m2": 25.1, "asymmetry": 0.09}}}, "ground_state": {"method": "r²SCAN+rVV10", "program": "dft", "energy_above_hull_meV_per_atom": 0, "magnetic_order": "none"}, "notes_on_the_results": {"notes": ["By Löwdin's projections, O's p orbital along the axis of Vzz holds 1.46 electrons, and the two across it 1.72 each on average. These counts move charge from anions to cations, so they compare only between sites with like neighbours, and to about 0.03 electron. In our tests such counts followed large changes of a gradient, but not always those of about 10%."]}, "run_times": {"this_property": ["r²SCAN+rVV10 single point with electric field gradients (20 atoms, 128 k-points): 20 s on 4 vCPUs (Intel Xeon).", "r²SCAN+rVV10 single point (20 atoms, 128 k-points): 28 s on 4 vCPUs (Intel Xeon).", "Together these used 3.2 vCPU-minutes."]}}